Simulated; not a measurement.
{"step": "MoO2Cl2* → MoO2Cl* + Cl*", "covered_by": "H*, 12 in the cell, or 10.8 a nm²", "face": "Mo(321)", "about": "Part of a network of reactions for the thermal atomic layer deposition of Mo on itself. The slab was cut from the crystal at rev-vdW-DF2's lattice (a = 3.149 Å), and is 8.2 Å thick, with its lowest 45% of atoms held. It has narrow (110) terraces, between close-packed steps. In rev-vdW-DF2's tests of this slab with Cl, CO and an adatom, a finer k-mesh than the energies' moved an energy of adsorption by up to 0.02 eV (0.9%), a wider cell (where the site was the same) by 0.010 eV (0.5%), and more held layers by 0.007 eV (0.4%), where the percentages are of those energies' mean size.", "method": "Plane-wave PAW DFT in our DFT code. rev-vdW-DF2 made the structures and vibrations, from starts that learned potentials proposed, and r²SCAN+rVV10, optB88-vdW and RPBE are single points on those structures. optB88-vdW is close kin to rev-vdW-DF2, so their agreement shows little. RPBE has no dispersion, so it binds large fragments too weakly, to the slab and to each other. A star marks what is adsorbed. Energies are electronic, with no zero-point energy unless they say so. PET-MAD ran with D3 dispersion. The slab is Mo66, with its lowest 30 atoms held, in a cell of 1.11 nm² by 22.5 Å, with a dipole correction. Its k-mesh is 2×2 shifted for structures and 3×3 for energies, which are extrapolated from a Gaussian smearing of 0.2 eV. Each energy had a search for lower electronic states. rev-vdW-DF2's also tested for a magnet, and the other methods have spin only where it found one. In a bond or a structure the slab's atoms are marked (s) and the layer's (l), and z is from the slab's highest atom under the layer alone. Atoms count as bonded within 1.22 times the sum of their covalent radii plus 0.1 Å, and hollows of different stacking aren't told apart. Wavenumbers are with the slab held still, so by the reduced mass the stretch of a bond to one of its atoms is too low, by up to about half where that atom is much the lighter. The layer is held still too, so the stretch of a heavy atom's bond to one of its light atoms can be several times too low. The layer's copies are spectators, and whatever the equation names is added to them. Every structure has that same count, which stay whole on the slab but are arranged anew, and its energy is taken against the layer alone, as its own search arranged it, which needn't be the lowest way. What is added can squeeze the spectators into the rest of a small cell, which can cost more than on a wide face at this coverage. Only a metal atom that is added, bare or in a complex, may bond to spectators, and not if one of its ligands is their like. Any other bond to one counts as another species, and so as another step. Whether such a layer would form, or last at a process's temperature, isn't tested here. Each reactant and product is at its lowest found, in a cell of its own with the whole layer. But MoO2Cl2* was sought by landing the free molecule, so a lower form may lie behind a barrier. A path may pass through such a form, and the values still count from the given one.", "the_layer_alone_in_rev-vdW-DF2": {"copies_by_their_bonds": {"H to 3 Mo": 6, "H to 2 Mo": 6}}, "search": "The learned potential PET-MAD began 18 scans and 40 guesses with the bonds half made, tried tops in 64 further arrangements of the spectators, and refined the lowest. DFT tried 3 of its lowest paths, and a lower one may exist. Moves between sites, of the spectators too, are taken to be faster than the step.", "known_errors": ["Against 15 barriers of small molecules on Ru, Rh, Ir and NiAl, derived from measurements (three are those of functionals that match molecular beams, one of them RPBE), the mean absolute error was 0.41 eV (46% of the mean size) in rev-vdW-DF2, 0.50 (55%) in r²SCAN+rVV10, 0.35 (39%) in optB88-vdW and 0.16 (18%) in RPBE. On average rev-vdW-DF2 put the 7 from the gas 0.56 eV (77%) too low, the 5 splittings on the surface 0.29 eV (31%) too low and the 3 recombinations 0.28 eV (22%) too high. In rev-vdW-DF2, 29 differences between them of over 0.2 eV (0.87 on average) were 58% off, and 86% had the right sign. So rev-vdW-DF2 missed our pass mark (0.2 eV and 25%, with differences under 50% off and 85% right in sign). RPBE met it. Trends between faces are barely tested. No measured case had a halogen, a precursor or a large ligand, or was on Mo or a silicide.", "In all 26 whole reactions that were checked against tabulated enthalpies (of metal halides, carbonyls and RuO₄), all four methods put the way from the gaseous precursor to the film too far uphill, by a mean 1.6 to 1.9 eV a molecule (47% to 57% of the mean size). Their spread doesn't show this error, and how it's shared among the steps is unknown.", "That check is of clean faces. Among spectators only two values were checked, water's binding among O on Ru and CO's barrier to burning among O on Rh (with 0.44 of a layer, against the measured 0.5), and the mean absolute error was 0.18 eV (20% of the mean size) in rev-vdW-DF2, 0.33 (37%) in r²SCAN+rVV10, 0.18 (21%) in optB88-vdW and 0.27 (30%) in RPBE. These are too few for a pass.", "A lower arrangement may exist. A fragment that is no step's reactant has seldom had such a start.", "Of 161 random states and tops on covered faces, a search twice as long from another seed found one lower by over 0.1 eV for 29 (18%), by 1.12 eV at most, and only a higher one for 25. It found one for 1 of the 2 that had none.", "In 14 random cases with no spin in the narrower cells, VASP's r²SCAN+rVV10 gave the saddles' heights over their two ends within 0.008 eV of this program's on average (1.0% of their mean size), and 0.04 eV at worst."], "outcome": "The top is a saddle that was converged on DFT's forces, with a negative curvature along its mode. DFT relaxations from its two sides gave the structures before and after it. Those could stop at 0.05 eV/Å, so either may be a shelf and no true minimum.", "top_above_the_reactants_eV": {"covered": {"rev-vdW-DF2": 0.0, "r²SCAN+rVV10": -0.07, "optB88-vdW": -0.01, "RPBE": -0.04, "range": "0.07 eV, of values near zero (0.07 eV without RPBE)"}}, "top_above_the_free_molecule_eV": {"covered": {"rev-vdW-DF2": -4.51, "r²SCAN+rVV10": -5.07, "optB88-vdW": -4.29, "RPBE": -2.15, "range": "2.92 eV, 73% of their mean size (0.78 eV without RPBE)", "signs": "agree"}}, "entrance": "PET-MAD pressed the molecule through the layer onto the slab and lifted it off in several ways, and DFT relaxed only the highest point of the lowest one or two, with the height of its centre held and springs that keep its bonds from stretching far, which can raise it. A point whose layer then moved by over 0.8 Å is passed over, so the easiest way in may be lower. It lay 3.7 Å from the slab, and at -0.41 eV against the free molecule in rev-vdW-DF2. So no clear barrier over the gas was seen, but the potential may hide one further in.", "rates": {"about": "By transition-state theory, at kT/h over the highest in free energy of the top and the two sides, with no tunnelling, diffusion or count of equivalent paths. Where two fragments meet, a constant is per site, and is to be multiplied by both coverages. The adsorbate's atoms vibrate harmonically on a rigid slab, with imaginary modes and those under 50 cm⁻¹ raised to that, which understates the entropy of what is loosely bound. They leave out the layer's own vibrations and the entropy of its arrangements. The products apart have no energy here, so no rise to them is counted.", "°C": [200, 300, 400], "forward": {"rev-vdW-DF2_zero_point_change_to_the_top_eV": -0.02, "rev-vdW-DF2_prefactor_over_the_top_at_300_°C_per_s": "5.3e+12", "log10_rate_constant_per_s": {"rev-vdW-DF2": [12.9, 12.9, 12.9], "r²SCAN+rVV10": [13.0, 13.1, 13.1], "optB88-vdW": [13.0, 13.0, 13.0], "RPBE": [13.0, 13.1, 13.1], "range": [0.1, 0.2, 0.2], "range_without_RPBE": [0.1, 0.2, 0.2]}}, "from_the_gas": {"about": "Of an ideal gas that is trapped at every collision, and then either leaves or takes this step, on 15 sites a nm². It assumes a free way to where the path begins, which may be a ready hole in the layer, so the real chance may be orders of magnitude lower.", "collisions_per_site_and_s_at_10_Pa": [5700.0, 5200.0, 4800.0], "log10_chance_per_collision_if_the_way_in_is_free": {"rev-vdW-DF2": [0.0, 0.0, 0.0], "r²SCAN+rVV10": [0.0, 0.0, 0.0], "optB88-vdW": [0.0, 0.0, 0.0], "RPBE": [0.0, 0.0, 0.0], "range": [0.0, 0.0, 0.0], "range_without_RPBE": [0.0, 0.0, 0.0]}}}, "in_rev-vdW-DF2": {"apart": {"MoO2Cl2*": "Mo to 6 Mo; Cl to 1 Mo (×2); O to 2 Mo; O to 3 Mo"}, "along_the_path": {"before": {"eV_against_the_top_on_the_structures_mesh": -0.04, "parting_Mo1–Cl3_Å": 2.5, "bonded": "Mo to 6 Mo; Cl to 2 Mo; Cl to 1 Mo; O to 2 Mo; O to 3 Mo"}, "top": {"eV_against_the_top_on_the_structures_mesh": 0.0, "parting_Mo1–Cl3_Å": 3.14, "bonded": "Mo to 6 Mo; Cl to 2 Mo (×2); O to 2 Mo; O to 3 Mo"}, "after": {"eV_against_the_top_on_the_structures_mesh": -0.27, "parting_Mo1–Cl3_Å": 4.04, "bonded": "Mo to 6 Mo; Cl to 2 Mo; Cl to 3 Mo; O to 2 Mo; O to 3 Mo"}}, "at_the_top": {"bonds_to_the_slab_Å": {"Mo1–Mo(s)": [2.47, 2.52, 2.65, 3.02, 3.26, 3.35], "Cl2–Mo(s)": [2.52, 2.55], "Cl3–Mo(s)": [2.52, 2.62], "O4–Mo(s)": [1.98, 2.18], "O5–Mo(s)": [2.07, 2.1, 2.22]}, "own_bonds_Å": {"Mo1–Cl2": 2.82, "Mo1–O4": 2.0, "Mo1–O5": 2.05}, "bader_charge_e": -2.42, "bader_charges_e": {"Mo1": 0.86, "Cl2": -0.54, "Cl3": -0.58, "O4": -1.04, "O5": -1.11}, "work_function_eV": {"the_layer_alone": 5.1, "with_it": 5.04}, "wavenumbers_cm-1": "38i 105 126 138 150 164 193 232 242 269 290 429 477 512 531", "to_the_nearest_spectators_Å": ["O4–H(l) 2.69", "O5–H(l) 2.74", "O4–H(l) 2.78"], "structure_Å": "Mo1 0.00 0.00 0.65; Cl2 -2.46 0.15 2.02; Cl3 2.92 0.57 1.67; O4 -0.24 -1.84 1.40; O5 -0.64 1.90 0.25; Mo(s) 0.12 -0.68 -1.72; Mo(s) -1.84 1.15 -1.46; Mo(s) 1.13 1.84 -0.89; Mo(s) 3.04 -0.07 -0.77; Mo(s) 0.23 -3.20 0.05; Mo(s) -1.97 -1.48 0.13; Mo(s) -4.02 0.37 0.06; Mo(s) 3.92 2.32 -0.01; Mo(s) -0.84 3.72 -0.74; H(l) 1.70 -3.68 1.16; H(l) 0.35 4.38 0.87; H(l) -2.71 -3.02 0.94"}}, "notes": ["On the clean face's lowest proposed path DFT found no saddle, as it only falls towards the products, so there is no top to compare.", "Where a top lies below the reactants or the products, the barrier is only the rise to the higher of those."], "doubts": ["Some of these results are doubtful; see the notes after them."], "notes_on_the_results": {"doubts": ["MoO2Cl2* has a pose 0.28 eV lower in rev-vdW-DF2 that counts as broken, though its Mo–Cl distance is only 3.29 Å, so its energy depends on where a bond is taken to end.", "In rev-vdW-DF2 2 of 5 starts of MoO2Cl2* didn't stay as they were. The lowest of those became MoO2Cl* + Cl*, 0.28 eV below the given state, which may be short-lived.", "On PET-MAD 12 of 56 starts of MoO2Cl2* broke up, so it may split where it reaches the slab, as most of those starts put it in a ready hole in the layer. Its state is only the lowest that stayed whole.", "In rev-vdW-DF2 2 of 5 starts of MoO2Cl2* on the clean face didn't stay as they were. The lowest of those became MoO2Cl* + Cl*, 0.04 eV above the given state, which may be short-lived.", "On PET-MAD 71 of 112 starts of MoO2Cl2* on the clean face broke up, so it may split as it lands. Its state is only the lowest that stayed whole."]}, "run_times": ["a search for a fragment's layers with the learned potential PET-MAD (92 atoms): 1,230 s on 16 vCPUs (AMD EPYC).", "anneals by molecular dynamics, and relaxations with a learned potential, and not DFT (78 atoms): 112 s on one shared H100.", "relaxations with a learned potential, and not DFT (78 atoms): 1 s on one shared H100.", "rev-vdW-DF2 relaxation of a slab in our DFT code, 5 runs (78 atoms): 66 to 80 s each on 16 vCPUs (AMD EPYC).", "rev-vdW-DF2 single point on a slab in our DFT code, with a search for lower electronic states, 3 runs (78 to 83 atoms): 18 to 554 s each on 16 vCPUs (AMD EPYC).", "a search for a fragment's poses with the learned potential PET-MAD (71 atoms): 1,228 s on 16 vCPUs (AMD EPYC).", "a search for a step's saddles with the learned potential PET-MAD, 2 runs (71 to 83 atoms): 503 to 1,126 s each on 16 vCPUs (AMD EPYC).", "a search for a fragment's poses among spectators with the learned potential PET-MAD (83 atoms): 750 s on 16 vCPUs (AMD EPYC).", "rev-vdW-DF2 search for a saddle and its ends in our DFT code, with the learned potential PET-MAD choosing the steps (83 atoms): 660 s on 16 vCPUs (AMD EPYC).", "r²SCAN+rVV10 single point on a slab in our DFT code, with a search for lower electronic states, 2 runs (78 to 83 atoms): 157 to 208 s each on 16 vCPUs (AMD EPYC).", "optB88-vdW single point on a slab in our DFT code, with a search for lower electronic states, 2 runs (78 to 83 atoms): 44 to 65 s each on 16 vCPUs (AMD EPYC).", "RPBE single point on a slab in our DFT code, with a search for lower electronic states, 2 runs (78 to 83 atoms): 46 to 55 s each on 16 vCPUs (AMD EPYC, Intel Xeon).", "rev-vdW-DF2 force constants of an adsorbate by finite differences in our DFT code (83 atoms): 375 s on 16 vCPUs (AMD EPYC)."]}